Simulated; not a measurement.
{"formula": "Ba4SrBr10", "space_group": "I4/m", "property": "refractive index and optical absorption", "method": {"name": "r²SCAN+rVV10 by independent particles, moved to HSE06's gap, without excitons, local fields, phonons or spin–orbit coupling", "program": "dft", "known_error": "In our tests on 54 crystals with direct gaps over 1.2 eV, it missed the refractive index measured below the gap by 3% on average, while Abbe numbers were about a quarter too high, and absorption near the edge was often only half the measured."}, "notes": ["The onsets rest on HSE06's gap, which is too narrow in such halides, and leave out excitons, which lower a real edge and so take back part of that error. In our tests on five, that gap lay from 1.5 eV under the measured edge of absorption to 0.3 above it.", "Coordinates of k are in the reciprocal axes of the conventional cell.", "The remaining notes are on the crystal's structure and ground state.", "The gap of a halide in r²SCAN+rVV10 is typically 25 to 35% too narrow, by our tests."], "structure": {"cell": {"a": 12.019, "c": 7.606}, "sites": [["Ba", "8h", 0.2015, 0.3997, 0], ["Sr", "2a", 0, 0, 0], ["Br", "4d", 0, 0.5, 0.25], ["Br", "16i", 0.0982, 0.1957, 0.2443]], "relaxed_in": "r²SCAN+rVV10", "starting_structure": "a calculated one from the Alexandria database"}, "values": {"refractive_index_at_long_wavelengths": 1.79, "electronic_permittivity": 3.19, "refractive_index_at_589_nm": 1.82, "birefringence_at_long_wavelengths": 0.001, "birefringence_at_589_nm": 0.001, "abbe_number": 36, "onset_of_direct_absorption_at_1_per_μm_eV": 6.06, "onset_above_band_gap_eV": 0.38, "onset_of_direct_absorption_at_10_per_μm_eV": 6.44, "direct_absorption_at_589_nm_per_μm": 0, "efficiency_of_an_ideal_solar_cell_0.5_μm_thick_by_direct_absorption_percent": 0.0}, "ground_state": {"method": "r²SCAN+rVV10", "program": "dft", "energy_above_hull_meV_per_atom": 28, "magnetic_order": "none"}, "notes_on_the_results": {"notes": ["Every transition is moved up by 0.76 eV, which makes the least direct gap 5.74 eV, as in HSE06. The band gap in HSE06 is 5.68 eV, and without phonons nothing is absorbed between the two.", "The transition across r²SCAN+rVV10's least direct gap, at the zone-boundary point k = (1, 0, 0), is forbidden or nearly so: its Kane energy 2|p|²/m is under 0.01 eV. The first transition at that point whose mean Kane energy is 1 eV or more lies 1.44 eV higher.", "Direct absorption that is under 1 per μm, but can still matter in a thick piece, begins at the least direct gap of 5.74 eV.", "Up to 13 eV, the mean ε₂, smoothed by 0.1 eV, has peaks of 8.0 at 7.7 eV and 4.4 at 9.8 eV."]}, "run_times": {"this_property": ["HSE06 single point with band energies (15 atoms, 3×3×3 k-mesh, bands at 4 k-points): 25 s on 16 vCPUs (Intel Xeon).", "r²SCAN+rVV10 single point with independent-particle optics (15 atoms, 32 k-points, 16-point k-mesh for the optics, 178 bands, k·p interpolation between the k-points): 2.0 min on 4 vCPUs (Intel Xeon).", "r²SCAN+rVV10 single point with independent-particle optics (15 atoms, 32 k-points, 1 k-point for the optics, 75 empty bands): 52 s on 4 vCPUs (Intel Xeon).", "Together these used 18 vCPU-minutes."]}}